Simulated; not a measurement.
{"formula": "Zr2Co6B", "space_group": "Fm-3m", "property": "relaxed structure and formation energy", "method": {"name": "r²SCAN", "program": "dft", "known_error": "On magnetic metals in our tests, it missed measured formation enthalpies by 0.08 eV per atom and volumes by 2% on average. Its competing phases and elements may have used any of our builds. Put on one zero, their energies agreed within 0.13 meV per atom in nine of ten, but about one magnetic run in fifty ended in another state."}, "notes": ["A learned potential took the relaxation's first steps, and DFT finished it. No distortion of lower symmetry was looked for, except any that an order of spins or orbitals brings, so the crystal may be unstable against one.", "The hull is built from a list of measured and predicted phases of these elements, in the same method. Most of those were relaxed by a learned potential and then loosely by DFT, which in a few left the potential's cell as it was.", "In our tests the cohesive energies of 22 transition metals missed by 0.4 eV per atom on average, and a compound carries its elements' errors in proportion.", "The states at the Fermi level are averaged over about 0.1 eV.", "The formation energy is relative to ω-Zr (lower in r²SCAN than its usual form), ferromagnetic fcc Co (lower in r²SCAN than its usual form) and α-rhombohedral B.", "Our list of phases has no other structure of this formula, so none was compared.", "r²SCAN puts the magnetic metals Cr, Fe and Co too low in energy beside many of their compounds, so one that has been made can seem unstable, most of all where that element is among its competing phases. In our tests, the formation energies of CoSb, Co₂P, Zr₂Co, HfCo₂, FeGe, FeSi and Cr₃Si lay about 0.1 to 0.2 eV per atom above measured ones, but those of Pt's alloys with Cr or Fe (CrPt₃, FePt, FePt₃ and Fe₃Pt) lay about as far below.", "r²SCAN can give a metal moments that are too large, or that the real one lacks, and can choose the wrong order."], "structure": {"cell": {"a": 7.522}, "sites": [["Zr", "8c", 0.25, 0.25, 0.25], ["Co", "24e", 0.2607, 0, 0], ["B", "4a", 0, 0, 0]], "relaxed_in": "r²SCAN", "before_relaxation": {"source": "a calculated one, made by putting other elements into a structure from the Materials Project or the Crystallography Open Database and relaxing it with the learned potential PET-OMat", "space_group": "Fm-3m", "cell": {"a": 7.553}, "sites": [["Zr", "8c", 0.25, 0.25, 0.25], ["Co", "24e", 0.2608, 0, 0], ["B", "4a", 0, 0, 0]]}}, "values": {"formation_energy_eV_per_atom": -0.247, "energy_above_hull_meV_per_atom": 87, "cohesive_energy_eV_per_atom": 5.35, "band_gap_eV": 0.0, "states_at_fermi_level_per_eV_per_atom": 0.36, "unenhanced_sommerfeld_coefficient_mJ_per_K2_per_mol_of_atoms": 0.84, "density_g_per_cm3": 8.54, "volume_Å3_per_atom": 11.82, "magnetic_order": "ferromagnetic", "kind_of_order_is_decided_in_this_method": true, "net_moment_μB_per_formula_unit": 2.87, "dimensions_of_bonding": 3, "is_polar": false, "nearest_neighbours_Å": {"Co–B": 1.96, "Zr–Co": 2.66}, "neighbours": {"Zr": "12 Co at 2.66 Å [cuboctahedron]", "Co": "1 B at 1.96 Å, 8 Co (4 at 2.55 and 4 at 2.77 Å) and 4 Zr at 2.66 Å", "B": "6 Co at 1.96 Å [BCo₆ octahedron]"}, "shortest_distances_of_other_pairs_Å": {"Zr–Zr": 3.76}, "lowest_mixture_of_other_formulas": [{"formula": "Zr6Co23", "space_group": "Fm-3m", "share_of_atoms": 0.806, "formation_energy_eV_per_atom": -0.195, "structure_is_from": "the Materials Project"}, {"formula": "ZrB2", "space_group": "P6/mmm", "share_of_atoms": 0.167, "formation_energy_eV_per_atom": -1.063, "structure_is_from": "the Materials Project"}, {"formula": "Co", "share_of_atoms": 0.028}], "energy_above_that_mixture_meV_per_atom": 87}, "notes_on_the_results": {"notes": ["The relaxed crystal is itself among the listed phases, one built by analogy with a form of Zr₂Ir₆B."]}, "run_times": {"relaxation_and_ground_state": ["The learned potential PET-OMat, first guess at the structure, which DFT may not use (9 atoms): 7 s on 4 vCPUs (AMD EPYC).", "r²SCAN single point, 12 runs: from 4 s (9 atoms, 7×7×7 k-mesh, light settings) to 99 s (18 atoms, 512 k-points, spin-polarised) on 4 vCPUs, summing to 4.6 min.", "r²SCAN relaxation (9 atoms, 7×7×7 k-mesh, spin-polarised, 7 steps): 11 s on 4 vCPUs (Intel Xeon 6975P-C).", "r²SCAN relaxation, 3 runs (spin-polarised): from 13 s (18 atoms, 196 k-points, 6 steps) to 25 s (18 atoms, 245 k-points, 6 steps) on 16 vCPUs, summing to 60 s.", "r²SCAN single point, 3 runs (spin-polarised, light settings): from 39 s (9 atoms, 7×7×7 k-mesh) to 1.9 min (18 atoms, 216 k-points) on 4 vCPUs (Intel Xeon), summing to 3.5 min.", "r²SCAN single point, 2 runs (18 atoms, 216 k-points, spin-polarised, light settings): 99 s to 1.8 min each on 16 vCPUs (AMD EPYC).", "r²SCAN single point (18 atoms, 256 k-points, spin-polarised, light settings): 76 s on one H100 GPU.", "r²SCAN single point, with its SCF unconverged, 2 runs (18 atoms, 216 k-points, spin-polarised, light settings): 4.2 to 5.8 min each on 4 vCPUs (Intel Xeon).", "r²SCAN single point with band energies (9 atoms, 1,024 k-points, bands at 83 k-points, spin-polarised): 33 s on 4 vCPUs (Intel Xeon Platinum 8488C).", "Together these used 2.5 vCPU-hours and 76 s of an H100."]}}